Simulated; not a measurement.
{"formula": "BaSrSi", "space_group": "F-43m", "property": "effective masses", "method": {"name": "r²SCAN without spin–orbit coupling or phonons, as the bare bands' conductivity masses, averaged over each edge's carriers at 300 K", "program": "The DFT code and BoltzTraP2 26.3.1", "known_error": "In our tests against HSE06 with spin–orbit coupling, r²SCAN's mean masses were 8% off for the electrons of 12 semiconductors and 13% off for the holes of nine, which were mostly too light."}, "notes": ["The distance to the next band is the least at one k-point, among the states within 0.1 eV of the edge.", "Spin–orbit coupling splits a degenerate valence top, and in our tests on nine cubic crystals made the holes' density-of-states mass 1.8 times lighter."], "caution": "The crystal's structure or ground state is in some doubt; see the notes after the results.", "values": {"electron_mass_mₑ": 1.0, "electron_density_of_states_mass_mₑ": 3.1, "effective_density_of_conduction_states_at_300_K_per_cm3": 1.4e+20, "conduction_bottom_at": "X", "distance_to_the_next_conduction_band_eV": 1.26, "hole_mass_mₑ": 1.2, "hole_density_of_states_mass_mₑ": 5.8, "effective_density_of_valence_states_at_300_K_per_cm3": 3.5e+20, "valence_top_at": "X", "distance_to_the_next_valence_band_eV": 0.0}, "structure": {"cell": {"a": 7.839}, "sites": [["Ba", "4a", 0, 0, 0], ["Sr", "4b", 0.5, 0.5, 0.5], ["Si", "4c", 0.25, 0.25, 0.25]], "relaxed_in": "r²SCAN", "starting_structure": "a calculated one from the Open Quantum Materials Database"}, "ground_state": {"method": "r²SCAN", "program": "dft", "energy_above_hull_meV_per_atom": 54, "magnetic_order": "none"}, "notes_on_the_results": {"notes": ["Two bands meet at the valence top, to within 5 meV.", "The remaining notes are on the crystal's structure and ground state.", "The crystal lies 54 meV per atom above another structure of this formula, one built by analogy with a form of BaCaSi, in space group Pnma.", "In r²SCAN, a gap as narrow as this crystal's is often half the real one, or less."]}, "run_times": {"this_property": ["r²SCAN single point with band energies, 6 runs (3 atoms, 6×6×6 k-mesh): from 7 s (bands at 22 k-points) to 16 s (bands at 320 k-points) on 4 vCPUs (Intel Xeon), summing to 63 s.", "BoltzTraP2, band interpolation and Boltzmann transport (3 atoms, 3 bands, 332 irreducible k-points): 11 s on 4 vCPUs (Intel Xeon).", "Together these used 4.9 vCPU-minutes."]}}